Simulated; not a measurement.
{"formula": "Sr2MnInSe5", "space_group": "Cmc2_1", "property": "electric field gradients and quadrupole couplings", "method": {"name": "r²SCAN+rVV10", "program": "dft", "known_error": "In our tests on 74 crystals, none a known magnet or with a U, 83 quadrupole couplings lay typically 10% from the measured ones, but small ones can be far off, and in four salts with nearly degenerate d orbitals Fe's Mössbauer splittings were mostly 1.6 to 3 times too large."}, "notes": ["The gradients are for atoms at rest. Vzz is the tensor's principal value of largest size. A coupling is the size of eQVzz/h, for the isotope's tabulated quadrupole moment Q (Stone, IAEA, INDC(NDS)-0833, 2021). A site's number counts its element's sites in the structure's order.", "Spin–orbit coupling is left out, which can move the gradients at and beside In. In our tests it moved some heavy elements' by next to nothing, and Bi's in Bi₂Se₃ by over half.", "The gradients are those of the magnetic state, whose order, uneven filling of the orbitals or slight distortion can give a site a gradient or an asymmetry that the structure's symmetry forbids. Where it makes a site's atoms differ, the largest is given. An NQR line leaves out the hyperfine field of that order, which would split it.", "The remaining notes are on the crystal's structure and ground state.", "Without a U, r²SCAN+rVV10 can turn an insulating sulfide or selenide with moments into a metal, as r²SCAN did GaV₄S₈ in our tests, though most such metals had no gap in HSE06 either.", "r²SCAN+rVV10 can give a metal moments that are too large, or that the real one lacks, and can choose the wrong order."], "caution": "Some of these results are doubtful; see the notes after them.", "structure": {"cell": {"a": 4.059, "b": 18.279, "c": 12.868}, "sites": [["Sr", "4a", 0, 0.1042, 0], ["Sr", "4a", 0, 0.1299, 0.3535], ["Mn", "4a", 0, 0.228, 0.6268], ["In", "4a", 0, 0.4364, 0.2132], ["Se", "4a", 0, 0.059, 0.592], ["Se", "4a", 0, 0.2729, 0.9939], ["Se", "4a", 0, 0.2939, 0.2555], ["Se", "4a", 0, 0.3662, 0.669], ["Se", "4a", 0, 0.4975, 0.3881]], "relaxed_in": "r²SCAN+rVV10", "starting_structure": "a calculated one from the Alexandria database"}, "values": {"sites": {"Sr1": {"Vzz_1e21_V_per_m2": -4.98, "asymmetry": 0.79, "isotope": "87Sr", "quadrupole_coupling_size_MHz": 36.8, "highest_NQR_line_MHz": 5.8}, "Sr2": {"Vzz_1e21_V_per_m2": 1.45, "asymmetry": 0.24, "isotope": "87Sr", "quadrupole_coupling_size_MHz": 10.7, "highest_NQR_line_MHz": 1.77}, "Mn": {"Vzz_1e21_V_per_m2": 1.74, "asymmetry": 0.34, "isotope": "55Mn", "quadrupole_coupling_size_MHz": 13.9, "highest_NQR_line_MHz": 4.07}, "In": {"Vzz_1e21_V_per_m2": 9.85, "asymmetry": 0.89, "Vzz_axis": "towards a neighbouring Se", "isotope": "115In", "quadrupole_coupling_size_MHz": 184, "highest_NQR_line_MHz": 28.6}, "Se1": {"Vzz_1e21_V_per_m2": -17.3, "asymmetry": 0.64}, "Se2": {"Vzz_1e21_V_per_m2": -17.6, "asymmetry": 0.06}, "Se3": {"Vzz_1e21_V_per_m2": -4.05, "asymmetry": 0.45}, "Se4": {"Vzz_1e21_V_per_m2": 10.9, "asymmetry": 0.63}, "Se5": {"Vzz_1e21_V_per_m2": 24.7, "asymmetry": 0.16}}}, "ground_state": {"method": "r²SCAN+rVV10", "program": "dft", "energy_above_hull_meV_per_atom": 73, "magnetic_order": "ferromagnetic"}, "notes_on_the_results": {"notes": ["By Löwdin's projections, In's p orbital along the axis of Vzz holds 0.52 electrons, and the two across it 0.56 each on average. These counts move charge from anions to cations, so they compare only between sites with like neighbours, and to about 0.03 electron. In our tests an imbalance of under 0.2 electron followed the gradient poorly.", "At Sr1, Sr2, Mn, Se1, Se2, Se3, Se4 and Se5, a coarser mesh of k-points may change the gradient by up to a quarter, or by 0.04 × 10²¹ V/m² where it is small.", "Where the asymmetry is near 1, Vzz's sign and axis say little."]}, "run_times": {"this_property": ["r²SCAN+rVV10 single point with electric field gradients, 2 runs (18 atoms, spin-polarised): 1.9 min (180 k-points) and 4.5 min (432 k-points) on 16 vCPUs (AMD EPYC).", "r²SCAN+rVV10 single point (18 atoms, 192 k-points, spin-polarised): 3.1 min on 16 vCPUs (AMD EPYC).", "Together these used 2.6 vCPU-hours."]}}